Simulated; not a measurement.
{"formula": "As2O5", "space_group": "P2_12_12_1", "property": "relaxed structure and ground state", "method": {"name": "PBE+D3", "program": "dft", "in_general": "The crystal is relaxed with density functional theory in a plane-wave PAW code, using PBE+D3, with spin. That is PBE, a GGA functional, with the D3(BJ) correction for dispersion forces. DFT starts from a learned potential's guess (PET-MAD or PET-OMat) where that lies near the starting structure, and from the starting structure too where the guess goes far. A few collinear magnetic orders are tried wherever a moment survives, and the relaxation keeps the starting symmetry unless such an order lowers it. All this is at 0 K, for perfectly ordered crystals, without zero-point energy, spin–orbit coupling or a Hubbard U."}, "values": {"volume_Å3_per_atom": 12.51, "density_g_per_cm3": 4.36, "formation_energy_eV_per_atom": -1.091, "band_gap_eV": 1.74, "least_direct_gap_eV": 1.74, "magnetic_order": "none"}, "structure": {"cell": {"a": 4.684, "b": 8.541, "c": 8.753}, "sites": [["As", "4a", 0.1149, 0.0317, 0.2842], ["As", "4a", 0.1218, 0.6533, 0.9017], ["O", "4a", 0.0517, 0.0029, 0.4765], ["O", "4a", 0.0922, 0.3194, 0.5402], ["O", "4a", 0.1424, 0.113, 0.756], ["O", "4a", 0.1802, 0.5228, 0.3295], ["O", "4a", 0.211, 0.2234, 0.2498]], "relaxed_in": "PBE+D3", "starting_structure": "a measured one from the Crystallography Open Database", "before_relaxation": {"space_group": "P2_12_12_1", "cell": {"a": 4.626, "b": 8.45, "c": 8.646}, "sites": [["As", "4a", 0.116, 0.0326, 0.2836], ["As", "4a", 0.1216, 0.6525, 0.9015], ["O", "4a", 0.05, 0.0061, 0.4743], ["O", "4a", 0.0951, 0.3166, 0.5403], ["O", "4a", 0.1329, 0.1061, 0.7547], ["O", "4a", 0.1683, 0.5155, 0.3324], ["O", "4a", 0.2112, 0.2257, 0.251]]}}, "measured": ["Measured at an unlisted temperature: a = 4.626 Å, b = 8.450 Å and c = 8.646 Å (Jansen, Angewandte Chemie, 1977; COD 9012846). The relaxed volume is 3.6% larger. In the measured cell, the relaxed fractional coordinates put every atom within 0.09 Å of its measured place."], "notes_on_the_results": {"notes": ["Relaxed As₂O₅: space group P2_12_12_1, 28 atoms in the primitive cell, 12.51 Å³ per atom, 4.36 g/cm³", "Neighbours: As1 has 4 O at 1.70 to 1.73 Å [AsO₄ tetrahedron, angles 99 to 119°]. As2 has 6 O at 1.81 to 1.89 Å [AsO₆ octahedron, angles 82 to 98°]. O1, O2, O3, O4 and O5 have 2 As at 1.70 to 1.89 Å (121 to 134° apart).", "Formation energy: −1.091 eV per atom, from grey As (space group R-3m) and O₂ molecules.", "Magnetism: no moments survive from a start with parallel spins.", "Band gap (PBE+D3): 1.74 eV, direct, at Γ."]}, "run_times": {"this_calculation": ["PBE+D3 single point, 2 runs (28 atoms): 54 s (45 k-points, spin-polarised) and 59 s (108 k-points) on 4 vCPUs (AMD EPYC).", "PBE+D3 relaxation (28 atoms, 45 k-points, 7 steps): 8 s on 16 vCPUs (AMD EPYC).", "PBE+D3 single point with band energies (28 atoms, 24 k-points, bands at 52 k-points): 33 s on 16 vCPUs (Intel Xeon).", "PBE+D3 single point with band energies (28 atoms, 24 k-points, bands at 4 k-points): 21 s on 4 vCPUs (AMD EPYC).", "s-dftd3, D3 dispersion energies at several volumes (28 atoms): 1 s on 4 vCPUs (AMD EPYC).", "Together these used 20 vCPU-minutes."]}}